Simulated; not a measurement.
{"material": "amorphous Hf₇₄Al₁₈La₈ oxide", "nominal_atomic_percent": {"Al": 6.27, "Hf": 25.78, "La": 2.79, "O": 65.16}, "how_its_cells_were_made": "The learned potential PET-MAD-S 1.6 cooled 6 melts of about 100 atoms (starting temperature 4200 to 4500 K) at 92 to 280 K/ps, with its pressure corrected to DFT's, to 45% of their starting temperature, and then to 300 K in a few ps. VASP, in r²SCAN+rVV10 without spin, then relaxed each glass's atoms and volume at 0 K. Springs kept the hot anions from pairing. So fast a quench leaves more disorder than a real glass has, and the composition may really crystallise or unmix.", "cell": "Number 3 of 6. One cell's values scatter about the glass's.", "atoms_in_the_cell": {"Al": 6, "Hf": 26, "La": 4, "O": 67}, "structure": {"method": "A learned potential's quench, last relaxed in r²SCAN+rVV10 by our DFT code.", "cubic_cell_side_angstrom": 10.872, "positions_angstrom": {"Al": [[0.27, 8.12, 10.13], [9.4, 3.91, 3.9], [5.66, 3.11, 6.06], [8.56, 1.31, 2.99], [3.22, 3.73, 7.92], [6.51, 3.33, 8.93]], "Hf": [[0.97, 10.57, 6.25], [2.66, 6.84, 1.44], [8.23, 6.89, 3.71], [9.37, 10.48, 9.22], [6.65, 1.24, 0.2], [7.81, 5.19, 6.87], [2.58, 7.5, 7.5], [1.94, 2.92, 4.91], [7.05, 4.27, 1.37], [8.92, 8.29, 6.93], [1.79, 10.77, 9.67], [5.45, 9.22, 9.65], [3.05, 9.14, 4.22], [10.37, 5.38, 1.14], [4.25, 10.25, 1.41], [6.84, 0.4, 7.43], [5.57, 8.22, 6.49], [3.94, 0.48, 6.52], [4.75, 5.88, 9.54], [10.53, 1.75, 0.23], [4.72, 5.56, 4.44], [4.92, 2.2, 2.94], [9.4, 2.22, 6.34], [8.28, 6.68, 9.63], [6.52, 9.65, 3.91], [5.86, 7.28, 1.57]], "La": [[0.81, 6.2, 4.59], [2.86, 3.36, 0.63], [0.51, 4.74, 8.47], [0.21, 9.69, 2.35]], "O": [[5.11, 10.06, 7.74], [1.75, 3.68, 6.75], [4.83, 3.94, 8.96], [3.11, 5.59, 8.09], [8.39, 5.77, 0.51], [4.62, 7.67, 8.4], [0.9, 9.59, 4.53], [0.03, 9.92, 10.6], [4.64, 1.37, 0.92], [10.85, 1.08, 9.18], [5.83, 1.22, 5.88], [7.14, 7.28, 7.39], [10.3, 9.78, 7.27], [9.43, 8.41, 9.3], [4.28, 8.11, 0.45], [9.08, 4.05, 2.21], [1.43, 5.27, 1.82], [2.29, 0.43, 7.8], [7.44, 8.3, 2.47], [2.18, 7.58, 3.37], [0.26, 1.52, 5.78], [6.77, 5.73, 2.86], [4.81, 9.77, 5.23], [4.07, 2.62, 6.77], [3.67, 10.29, 10.22], [7.12, 3.08, 7.15], [9.39, 7.75, 5.15], [6.65, 7.69, 10.27], [2.62, 0.77, 5.11], [5.82, 5.6, 0.34], [10.57, 6.38, 10.19], [2.23, 3.26, 9.31], [7.21, 2.07, 2.07], [8.22, 10.62, 3.61], [3.95, 7.19, 5.67], [3.17, 5.69, 10.72], [8.7, 2.38, 4.45], [10.11, 1.12, 2.14], [9.56, 3.91, 7.21], [4.85, 8.77, 2.83], [7.38, 9.91, 8.88], [8.6, 5.14, 4.89], [1.63, 8.57, 9.01], [5.45, 3.51, 4.36], [10.0, 6.64, 2.76], [10.78, 3.68, 0.03], [7.24, 3.18, 10.54], [2.62, 9.26, 6.36], [6.15, 1.49, 9.06], [5.4, 0.24, 3.04], [7.31, 9.6, 6.15], [2.56, 10.14, 2.49], [8.66, 0.77, 10.72], [1.07, 7.96, 0.88], [0.24, 3.85, 4.28], [4.31, 6.27, 2.56], [6.15, 10.15, 0.45], [6.45, 7.56, 4.76], [2.98, 2.51, 3.12], [7.17, 5.1, 8.83], [9.29, 6.37, 7.73], [8.75, 0.9, 7.61], [5.83, 5.05, 6.2], [0.97, 6.71, 6.81], [2.93, 4.77, 4.63], [5.14, 3.68, 1.68], [1.57, 1.16, 0.41]]}}, "density": {"method": "The volume that VASP's r²SCAN+rVV10 gave after the learned potential's quench.", "known_error": "It was 4% from the measured density (root mean square) in 45 oxide glasses and dense films.", "g_per_cm3": 8.31}, "thermal_conductivity": {"method": "Calculated by the harmonic theory of Allen and Feldman, in r²SCAN+rVV10 without spin, by our plane-wave PAW DFT code. That relaxed the cell's atoms again at its volume, to 0.003 eV/Å, and found its force constants by perturbation theory, at 500 eV and Γ. They were interpolated to 4×4×4 wavevectors, with the long-ranged forces of the Born charges. A mode's diffusivity sums its couplings to the others by the heat flux, and we gave that sum's delta function a Gaussian's standard deviation of 1.1 meV, which is four spacings of the lower half of the modes. The modes have Bose–Einstein statistics, and the structure is frozen at every temperature. Anharmonicity, the long free paths of sound waves, any electrons' heat and a film's interfaces are left out.", "known_error": "It usually reads low, and it failed its check on films. For about 55 bulk oxide glasses at room temperature, it gave a median 0.8 of the measured value, and 0.65 to 1.1 for eight in ten. About a quarter of those were measured as diffusivities, which we multiplied by our own heat capacities. For 19 oxide and nitride films the median was 0.8 too, but that range was 0.5 to 1.6, and it predicted the changes between one laboratory's films no better than assuming none. In–Zn and In–Ga–Zn oxides read 0.45 to 0.75, and no oxide of Hf or Zr could be checked. Other temperatures are nearly unchecked, and the cold values can be much lower still, as Si₃N₄'s was at 100 K.", "cautions": ["Some of these results are doubtful; see the notes after them."], "at_300_k_w_per_m_k": 0.788, "along_x_y_and_z_at_300_k_w_per_m_k": [0.782, 0.816, 0.768], "by_temperature_w_per_m_k": {"100 K": 0.392, "150 K": 0.538, "200 K": 0.649, "250 K": 0.73, "300 K": 0.788, "400 K": 0.862, "500 K": 0.903, "600 K": 0.927}, "notes_on_the_results": {"cautions": ["In this cell, some interpolated modes away from Γ are imaginary, and are left out."]}}, "dielectric_response": {"method": "Perturbation theory in r²SCAN+rVV10 by our DFT code, on a shifted 2×2×2 mesh, with the ions' part from the harmonic modes at Γ. One soft mode can dominate that part in a cell.", "known_error": "These weren't themselves checked against measurements. In 356 oxide cells both constants were a median 2% above those of a method in VASP, whose static constant erred by about 25% against measured oxides. That one was 1.6 to 1.8 times too high for five of nine films with much La or Zr, and only 0.4 to 0.6 of the four highest measured constants, those of Nb₂O₅, SrTa₂O₆, LaLuO₃ and a bismuth borate.", "electronic_dielectric_constant": 4.15, "static_dielectric_constant": 22.8, "mean_born_charges_e": {"Al": 2.97, "Hf": 4.89, "La": 4.3, "O": -2.42}}, "notes_on_the_results": {"remarks": ["1 of the 6 melts showed Bragg peaks at first, and ended amorphous only when cooled again, faster."]}, "run_times": ["r²SCAN+rVV10 relaxation, perturbation theory with a field and Allen–Feldman sums in our DFT code (103 atoms): 887 s on 16 vCPUs (AMD EPYC)."]}